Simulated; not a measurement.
{"formula": "Ba3P2Se8", "space_group": "P2_1/c", "property": "point defect", "of": {"defect": "F on Se's site", "site": ["Se", "4e", 0.1248, 0.5472, 0.1537]}, "method": {"name": "HSE06 supercell at one k-point, with the atoms held where r²SCAN+rVV10 left them after a search in PBEsol, and corrected for its size", "program": "VASP 6.6.1, with our DFT code for the band gap and the permittivities, and pydefect 0.10.1 for the correction"}, "notes": ["Charges from +1 to −1 were calculated, in a supercell of 104 atoms whose images lie 13.8 Å apart. There, at one mean-value k-point, away from Γ, VASP relaxed twelve defect structures with PBEsol, and then, with r²SCAN+rVV10, the best at each charge that the defect held. A relaxation stops, often at its first step in the second functional, once it is predicted to gain under 4 meV more in the first or 8 meV in the second, and that gain is counted. One that runs out of steps may have up to 50 meV left. The size correction (after Kumagai and Oba) uses a static permittivity of 11.2 to 13.6 by axis. Of three sites it is on the one that is lowest at a charge of +1, by 0.07 and 0.28 eV in PBEsol. Its other charges were started only there, and on another site its levels may differ. Of the eight sites that Se has, only three were calculated.", "Only the nearest neighbours are listed, so longer bonds may be left out.", "The remaining notes are on the crystal's structure and ground state.", "The gap in r²SCAN+rVV10 is typically 20 to 30% too narrow, by our tests."], "caution": "Some of these results are doubtful; see the notes after them.", "structure": {"cell": {"a": 18.019, "b": 6.888, "c": 12.241, "beta": 89.69}, "sites": [["Ba", "4e", 0.0783, 0.0083, 0.1478], ["Ba", "4e", 0.2545, 0.0682, 0.4719], ["Ba", "4e", 0.4231, 0.516, 0.3271], ["P", "4e", 0.1389, 0.5459, 0.3326], ["P", "4e", 0.3619, 0.0206, 0.1673], ["Se", "4e", 0.0695, 0.716, 0.8975], ["Se", "4e", 0.0908, 0.2309, 0.8927], ["Se", "4e", 0.1248, 0.5472, 0.1537], ["Se", "4e", 0.2486, 0.5856, 0.409], ["Se", "4e", 0.2513, 0.1429, 0.2005], ["Se", "4e", 0.3781, 0.7345, 0.0913], ["Se", "4e", 0.4199, 0.0098, 0.326], ["Se", "4e", 0.421, 0.2345, 0.0646]], "relaxed_in": "r²SCAN+rVV10", "starting_structure": "a calculated one from the Materials Project"}, "values": {"host_band_gap_eV": 2.04, "stable_charges": [1, -1], "transition_levels": [{"charges": "+1/-1", "above_valence_band_eV": 1.3, "below_conduction_band_eV": 0.74}]}, "ground_state": {"method": "r²SCAN+rVV10", "program": "our DFT code", "energy_above_hull_meV_per_atom": 7, "magnetic_order": "none"}, "notes_on_the_results": {"notes": ["VASP then ran HSE06 on three of the defect's structures and on the perfect cell, with the atoms held. Those are the states that were stable in r²SCAN or might become so, and the hybrid hasn't tested any other charge. The valence-band top is the perfect cell's highest level, moved by r²SCAN's step from its k-point to the true top, and the gap of 2.0 eV is HSE06's by our DFT code.", "As the Fermi level rises through the gap, the defect's charge goes from +1 to −1. (+1/−1) lies 1.30 eV above the valence-band top and 0.74 eV below the conduction-band bottom. It takes more than one electron at once (negative U), and there the charge 0 lies 0.25 eV higher.", "Counting from the valence-band top, the study from r²SCAN+rVV10's energies, in the same gap, has (+1/−1) at 1.19 eV.", "At a charge of +1, it has 1 P at 1.65 Å, where Se had 1 P at 2.21 Å, and lies 0.9 Å off the site. At a charge of −1, it has 2 Ba at 2.43 to 2.49 Å, where Se had 1 P at 2.21 Å (of which 1 P is now 3.02 Å away), and lies 1.0 Å off the site, and one Ba atom has moved 1.0 Å towards the defect's site.", "Not every starting structure settled in the search for a distortion that traps an electron at a charge of +1, so a lower state at a charge of 0 may have been missed.", "The remaining notes are on the crystal's structure and ground state.", "Learned potentials relaxed some other structures of this formula and put them higher, and DFT didn't calculate them, so one may still be lower."], "on_the_method": {"known_error": "Twenty donors' levels were 0.13 eV from measured ones on average, but the eight deeper than 0.1 eV were 0.3 off and the worst 1.2."}}, "run_times": {"this_property": ["Our DFT code, r²SCAN single point, 2 runs (52 atoms): 12 s (8 k-points) and 31 s (30 k-points) on 16 vCPUs (AMD EPYC).", "Our DFT code, r²SCAN single point with band energies, 3 runs (52 atoms): from 19 s (8 k-points, bands at 5 k-points) to 51 s (8 k-points, bands at 32 k-points) on 16 vCPUs (AMD EPYC), summing to 1.7 min.", "Our DFT code, HSE06 single point (52 atoms, 4 k-points): 7.3 min on 32 vCPUs (AMD EPYC).", "Our DFT code, r²SCAN DFPT Γ-point phonons, permittivity and Born charges with their ground state (52 atoms, 12 k-points, further k-points of its own for the field's response): 15 min on 16 vCPUs (AMD EPYC).", "pydefect, finite-size charge corrections, 16 runs: 2 to 3 s each on 4 vCPUs, summing to 41 s.", "Its runs, timed or not, include those on the perfect crystal, and the semilocal search for the defect's structures."]}}